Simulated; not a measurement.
{"material": "amorphous Fe₈₇B₁₃", "nominal_atomic_percent": {"B": 13.0, "Fe": 87.0}, "how_its_cells_were_made": "The learned potential PET-OMat-S 1.0 cooled 4 melts of about 100 atoms (starting temperature 2300 to 2500 K) at 64 to 69 K/ps, with its pressure corrected to DFT's, to 45% of their starting temperature, and then to 300 K in a few ps. VASP, in r²SCAN at one k-point, with collinear spin from a ferromagnetic start, then relaxed each glass's atoms and volume at 0 K. So fast a quench leaves more disorder than a real glass has, and the composition may really crystallise or unmix.", "cell": "Number 2 of 4. One cell's values scatter about the glass's.", "atoms_in_the_cell": {"B": 12, "Fe": 85}, "structure": {"method": "A learned potential's quench, relaxed in r²SCAN by VASP.", "cubic_cell_side_angstrom": 10.267, "positions_angstrom": {"B": [[9.89, 3.72, 0.22], [7.79, 2.61, 5.73], [1.87, 8.27, 2.48], [7.36, 6.3, 0.04], [6.61, 8.75, 5.37], [2.59, 8.61, 9.29], [8.57, 9.83, 2.85], [4.82, 3.42, 4.27], [0.64, 6.8, 6.38], [3.12, 9.89, 5.33], [9.62, 10.15, 6.77], [0.72, 1.31, 4.35]], "Fe": [[6.46, 4.38, 5.68], [7.92, 2.04, 7.88], [4.22, 2.19, 9.09], [1.77, 3.0, 5.51], [5.78, 9.53, 1.54], [8.22, 9.93, 8.5], [9.82, 2.19, 6.12], [9.09, 6.14, 5.58], [9.82, 6.24, 8.2], [5.5, 6.66, 1.46], [3.63, 8.18, 1.11], [0.62, 8.81, 7.89], [0.98, 5.28, 4.38], [1.84, 2.67, 7.96], [3.87, 9.7, 3.15], [7.72, 7.55, 1.81], [3.4, 9.15, 7.39], [3.92, 0.94, 0.9], [10.1, 0.86, 2.18], [3.34, 1.58, 4.54], [3.34, 3.34, 0.77], [1.11, 7.49, 10.2], [2.19, 1.76, 2.5], [0.4, 3.11, 3.62], [1.13, 2.1, 0.17], [5.86, 2.02, 5.47], [8.59, 1.61, 4.01], [9.37, 5.86, 2.92], [9.72, 9.89, 4.68], [8.86, 1.77, 10.19], [6.82, 3.21, 3.47], [0.01, 1.09, 8.26], [7.84, 4.16, 9.52], [6.4, 8.15, 9.84], [8.81, 4.07, 4.61], [7.23, 6.27, 8.16], [2.24, 0.41, 8.97], [5.66, 7.91, 3.53], [4.48, 9.69, 9.44], [8.98, 3.28, 1.96], [8.22, 8.06, 4.14], [1.38, 0.45, 6.24], [5.76, 0.73, 7.64], [5.02, 4.45, 2.29], [7.4, 1.37, 1.92], [6.05, 8.6, 7.45], [3.2, 7.0, 3.45], [10.02, 8.49, 1.99], [3.36, 4.56, 8.49], [1.33, 6.36, 2.03], [7.65, 0.28, 6.04], [8.86, 7.86, 9.65], [0.44, 7.58, 4.19], [0.69, 4.67, 6.8], [9.51, 5.8, 0.53], [1.63, 9.81, 3.81], [4.25, 7.2, 9.11], [8.67, 8.2, 6.74], [1.09, 4.09, 1.67], [2.96, 4.14, 3.41], [2.09, 6.77, 8.04], [3.55, 1.32, 6.9], [0.04, 9.89, 10.11], [3.97, 3.71, 6.16], [1.95, 9.88, 1.18], [4.4, 7.84, 5.59], [8.13, 9.71, 0.79], [1.96, 8.24, 5.79], [6.77, 10.14, 3.74], [4.96, 1.87, 2.78], [5.88, 3.45, 7.92], [7.29, 4.88, 1.54], [7.09, 5.84, 3.65], [8.37, 4.29, 7.05], [4.92, 5.89, 7.15], [6.72, 6.78, 5.8], [5.1, 10.11, 5.45], [3.27, 5.7, 0.76], [4.82, 5.59, 4.5], [2.77, 5.84, 5.85], [1.31, 4.91, 9.66], [5.93, 2.89, 0.64], [5.46, 5.1, 9.82], [9.96, 3.43, 8.55], [6.48, 0.82, 9.88]]}}, "density": {"method": "The volume that VASP's r²SCAN gave after the learned potential's quench.", "known_error": "Against 31 measured amorphous metals it was 3% high on average, and its root-mean-square error in a change was 9%.", "g_per_cm3": 7.48}}